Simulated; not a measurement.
{"formula": "K3TlF4", "space_group": "I4/mmm", "property": "spin–orbit splittings at the band edges", "method": {"name": "r²SCAN with spin–orbit coupling", "program": "dft", "known_error": "In our tests on 11 semiconductors with no atom heavier than tellurium, r²SCAN's split-off energies were typically 5% under the measured ones (in Carrier and Wei, arXiv:cond-mat/0403409), while its gaps are usually too narrow, and its spin splittings have had only one test against measurement (Sakano et al., arXiv:1205.3005)."}, "notes": ["The bands, and so the gap, were made self-consistent with spin–orbit coupling, with no atom moved.", "The crystal has an inversion, which with time reversal keeps every level twofold, so no band's spins are split.", "Coordinates of k are in the reciprocal axes of the conventional cell.", "The remaining notes are on the crystal's structure and ground state.", "Without spin–orbit coupling, the gap in r²SCAN of a halide of Tl or Pb is typically about 10% too narrow.", "With spin–orbit coupling a gap in r²SCAN is usually too narrow, so it needn't be nearer the real one than the gap without."], "values": {"r²SCAN_gap_without_the_coupling_eV": 4.43, "r²SCAN_gap_with_the_coupling_eV": 3.91, "valence_top_at": "zone-boundary point k = (0.5, 0.5, 0.5)", "conduction_bottom_at": "zone-boundary point k = (0.5, 0.5, 0.5)", "valence_spin_splitting_meV": 0, "valence_spin_splitting_coefficient_α_eV_Å": 0, "conduction_spin_splitting_meV": 0, "conduction_spin_splitting_coefficient_α_eV_Å": 0}, "structure": {"cell": {"a": 5.39, "c": 10.782}, "sites": [["K", "2a", 0, 0, 0], ["K", "4d", 0, 0.5, 0.25], ["Tl", "2b", 0, 0, 0.5], ["F", "4c", 0, 0.5, 0], ["F", "4e", 0, 0, 0.2429]], "relaxed_in": "r²SCAN", "starting_structure": "a calculated one from the Alexandria database"}, "ground_state": {"method": "r²SCAN", "program": "dft", "energy_above_hull_meV_per_atom": 15, "magnetic_order": "none"}, "notes_on_the_results": {"notes": ["Without the coupling, the conduction edge at the zone-boundary point k = (0.5, 0, 0.5) has three levels within 1.32 eV. With it, the second pair of levels there lies 1.06 eV higher than the first, and the third 1.76 eV higher. The closest fit to one threefold level has a split-off energy of 1.02 eV. That doesn't count as a value, since levels so far apart may be unrelated, and fit by chance.", "Without the coupling, the valence edge isn't a threefold level that lies clear of the other bands, so it gets no split-off energy."]}, "run_times": {"this_property": ["r²SCAN+SOC single point with band energies (8 atoms, 75 k-points, with a search for the band edges over many further k-points): 9 s on 16 vCPUs (Intel Xeon)."]}}